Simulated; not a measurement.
{"formula": "AgHg3Cl8", "space_group": "P-1", "property": "orbital make-up of the electronic states", "method": {"name": "r²SCAN+rVV10, with Löwdin's projections of the states", "program": "our DFT code", "known_error": "In our tests on 61 crystals, our DFT code and VASP agreed within 0.05 eV on a centre and 1 point on a share nine times in ten, but another choice of orbitals often changes a share by 10 to 60% of itself, and typically moves a centre by 0.1 eV, or by 0.3 for an early metal's d and 0.7 for a metal's p."}, "notes": ["Our DFT code projects the states on free atoms' orbitals, made orthogonal by Löwdin's method, and our own script averages over energy, so counts and shares are approximate.", "A shell's centre is the mean energy of the middle 80% of its filled states, over all its element's atoms, and its marks are the means around their 10% and 90% points. Its count includes its share of the bonds, so a formally empty shell has one too.", "Energies are from the valence-band top, and states are counted down to −12 eV, or −17 for Hg 5d and Cl 3p. A shell may have gaps between its marks, so its centre is a mean and needn't be a level. Weight in a distant band can pull a mark far out, and the centre too.", "The shares of the highest filled and the lowest empty state are means over any states that are degenerate with them. Those within 0.3 eV can differ, since a flatter band nearby can outweigh that state.", "The rest of the states lies in shells that aren't named, such as most elements' outer s, or in no orbital, as between the atoms. Most metals' empty p shells aren't projected on, so their neighbours' counts and shares take in part of that weight.", "These states are calculated without spin–orbit coupling, which would split Hg 5d.", "The remaining notes are on the crystal's structure and ground state.", "Without a U, the gap in r²SCAN+rVV10 of a compound with moments on an open d shell can be several times too narrow.", "r²SCAN+rVV10 can choose the wrong magnetic order, or give one to a crystal that really has none."], "structure": {"cell": {"a": 7.09, "b": 7.588, "c": 7.389, "alpha": 119.84, "beta": 109.33, "gamma": 95.06}, "sites": [["Ag", "1a", 0, 0, 0], ["Hg", "1c", 0, 0.5, 0], ["Hg", "1f", 0.5, 0, 0.5], ["Hg", "1h", 0.5, 0.5, 0.5], ["Cl", "2i", 0.2434, 0.785, -0.0073], ["Cl", "2i", 0.2337, 0.2498, -0.0152], ["Cl", "2i", 0.2297, 0.7737, 0.4856], ["Cl", "2i", 0.2542, 0.2894, 0.5213]], "relaxed_in": "r²SCAN+rVV10", "starting_structure": "a calculated one from the Alexandria database"}, "values": {"filled_shells": {"Ag 4d": {"electrons_per_atom": 9.5, "centre_eV": -3.16, "lower_mark_eV": -4.5, "upper_mark_eV": -1.2}, "Hg 5d": {"electrons_per_atom": 9.9, "centre_eV": -5.63, "lower_mark_eV": -6.3, "upper_mark_eV": -3.9}, "Cl 3p": {"electrons_per_atom": 5.5, "centre_eV": -2.18, "lower_mark_eV": -4.7, "upper_mark_eV": -0.7}}, "shares_within_0.3_eV_of_the_valence_band_top_percent": {"Cl 3p": 71, "Ag 4d": 27, "Hg 5d": 1, "the rest": 2}, "shares_within_0.3_eV_of_the_conduction_band_bottom_percent": {"Cl 3p": 63, "Ag 4d": 35, "the rest": 2}, "shares_of_the_highest_filled_state_percent": {"Cl 3p": 72, "Ag 4d": 25, "Hg 5d": 1, "the rest": 1}, "shares_of_the_lowest_empty_state_percent": {"Cl 3p": 62, "Ag 4d": 36, "the rest": 2}}, "ground_state": {"method": "r²SCAN+rVV10", "program": "our DFT code", "energy_above_hull_meV_per_atom": 18, "magnetic_order": "antiferromagnetic"}, "run_times": {"this_property": ["Our DFT code, r²SCAN+rVV10 single point with density of states (24 atoms, 48 k-points, 336-point k-mesh for the density of states, spin-polarised): 3.4 min on 16 vCPUs (AMD EPYC)."]}}